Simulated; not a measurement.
{"formula": "Cs2Sr(CO3)2", "space_group": "R-3m", "property": "electric field gradients and quadrupole couplings", "method": {"name": "r²SCAN", "program": "dft", "known_error": "In our tests on 74 crystals, 83 quadrupole couplings of various elements lay typically 10% from the measured ones, and within 25% four times in five, though small ones can be far off."}, "notes": ["The gradients are for atoms at rest. Vzz is the tensor's principal value of largest size. A coupling is the size of eQVzz/h, for the isotope's tabulated quadrupole moment Q (Stone, IAEA, INDC(NDS)-0833, 2021).", "The remaining notes are on the crystal's structure and ground state.", "The gap in r²SCAN is typically 20 to 30% too narrow, by our tests."], "caution": "Some of these results are doubtful; see the notes after them.", "structure": {"cell": {"a": 5.779, "c": 19.877}, "sites": [["Cs", "6c", 0, 0, 0.213], ["Sr", "3a", 0, 0, 0], ["C", "6c", 0, 0, 0.4048], ["O", "18h", 0.129, 0.871, 0.5949]], "relaxed_in": "r²SCAN", "starting_structure": "a calculated one, made by putting other elements into a structure from the Materials Project or the Crystallography Open Database and relaxing it with the learned potential PET-OMat"}, "values": {"sites": {"Cs": {"Vzz_1e21_V_per_m2": 10.4, "asymmetry": 0.0, "isotope": "133Cs", "quadrupole_coupling_size_MHz": 0.863, "highest_NQR_line_MHz": 0.185}, "Sr": {"Vzz_1e21_V_per_m2": 3.98, "asymmetry": 0.0, "isotope": "87Sr", "quadrupole_coupling_size_MHz": 29.3, "highest_NQR_line_MHz": 4.89}, "C": {"Vzz_1e21_V_per_m2": 3.04, "asymmetry": 0.0}, "O": {"Vzz_1e21_V_per_m2": -12.3, "asymmetry": 0.99, "isotope": "17O", "quadrupole_coupling_size_MHz": 7.63, "highest_NQR_line_MHz": 2.02}}}, "ground_state": {"method": "r²SCAN", "program": "dft", "energy_above_hull_meV_per_atom": 13, "magnetic_order": "none"}, "notes_on_the_results": {"notes": ["By Löwdin's projections, O's p orbital along the axis of Vzz holds 1.80 electrons, and the two across it 1.53 each on average. These counts move charge from anions to cations, so they compare only between sites with like neighbours, and to about 0.03 electron. In our tests such counts followed large changes of a gradient, but not always those of about 10%.", "Where the asymmetry is near 1, Vzz's sign and axis say little."]}, "run_times": {"this_property": ["r²SCAN single point with electric field gradients (11 atoms, 245 k-points): 8 s on 4 vCPUs (Intel Xeon).", "r²SCAN single point (11 atoms, 245 k-points): 12 s on 4 vCPUs (Intel Xeon).", "Together these used 80 vCPU-seconds."]}}